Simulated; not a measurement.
{"formula": "Ni4Pt5", "space_group": "I4/mmm", "property": "relaxed structure and formation energy", "method": {"name": "r²SCAN", "program": "dft", "known_error": "On magnetic metals in our tests, it missed measured formation enthalpies by 0.08 eV per atom and volumes by 2% on average. Its competing phases and elements may have used one too. Put on one zero, their energies agreed within 0.13 meV per atom in nine of ten, but about one magnetic run in fifty ended in another state."}, "notes": ["A learned potential took the relaxation's first steps, and DFT finished it. No distortion of lower symmetry was looked for, except any that an order of spins or orbitals brings, so the crystal may be unstable against one.", "The values with spin–orbit coupling rest on a further run, with no atom moved and the spins started along c. All the others leave it out.", "The hull is built from a list of measured and predicted phases of these elements, in the same method. Most of those were relaxed by a learned potential and then loosely by DFT, which in a few left the potential's cell as it was.", "In our tests the cohesive energies of 22 transition metals missed by 0.4 eV per atom on average, and a compound carries its elements' errors in proportion.", "The states at the Fermi level are averaged over about 0.1 eV.", "A label such as Pt1 counts that element's sites, in the structure's order.", "The formation energy is relative to ferromagnetic fcc Ni and fcc Pt.", "r²SCAN can give a metal moments that are too large, or that the real one lacks, and can choose the wrong order."], "values": {"formation_energy_eV_per_atom": -0.088, "energy_above_hull_meV_per_atom": 41, "cohesive_energy_eV_per_atom": 5.31, "band_gap_eV": 0.0, "states_at_fermi_level_per_eV_per_atom": 1.19, "unenhanced_sommerfeld_coefficient_mJ_per_K2_per_mol_of_atoms": 2.79, "density_g_per_cm3": 16.61, "volume_Å3_per_atom": 13.45, "magnetic_order": "ferromagnetic", "kind_of_order_is_decided_in_this_method": true, "net_moment_μB_per_formula_unit": 5.52, "formation_energy_with_spin_orbit_eV_per_atom": -0.079, "band_gap_with_spin_orbit_eV": 0.0, "states_at_fermi_level_with_spin_orbit_per_eV_per_atom": 1.23, "dimensions_of_bonding": 3, "is_polar": false, "nearest_neighbours_Å": {"Ni–Pt": 2.63, "Pt–Pt": 2.63}, "neighbours": {"Ni": "8 Pt (4 at 2.63, 2 at 2.66 and 2 at 2.69 Å) and 4 Ni (2 at 2.64 and 2 at 2.71 Å) [cuboctahedron]", "Pt1": "4 Pt at 2.63 Å and 8 Ni at 2.66 Å [cuboctahedron]", "Pt2": "6 Ni (4 at 2.63 and 2 at 2.69 Å) and 6 Pt (1 at 2.63, 4 at 2.72 and 1 at 2.82 Å) [cuboctahedron]"}, "lowest_mixture_of_other_formulas": [{"formula": "NiPt", "space_group": "P4/mmm", "share_of_atoms": 0.667, "formation_energy_eV_per_atom": -0.132, "structure_is_from": "the Materials Project"}, {"formula": "NiPt2", "space_group": "I4/mmm", "share_of_atoms": 0.333, "formation_energy_eV_per_atom": -0.125, "structure_is_from": "Alexandria"}], "energy_above_that_mixture_meV_per_atom": 41}, "structure": {"cell": {"a": 8.08, "c": 3.707}, "sites": [["Ni", "8h", 0.3325, 0.3325, 0], ["Pt", "2a", 0, 0, 0], ["Pt", "8i", 0.3255, 0, 0]], "relaxed_in": "r²SCAN", "before_relaxation": {"source": "a calculated one from the Alexandria database", "space_group": "I4/mmm", "cell": {"a": 8.142, "c": 3.743}, "sites": [["Ni", "8h", 0.3324, 0.3324, 0], ["Pt", "2a", 0, 0, 0], ["Pt", "8i", 0.3257, 0, 0]]}}, "notes_on_the_results": {"notes": ["Another structure of this formula, one from Alexandria in space group C2/m, lies 1 meV per atom below the crystal, which counts as a tie, and has nearly the same volume."]}, "run_times": {"relaxation_and_ground_state": ["The learned potential PET-OMat, first guess at the structure, which DFT may not use (9 atoms): 9 s on 4 vCPUs (AMD EPYC).", "r²SCAN single point, 4 runs (9 atoms): from 5 s (81 k-points, spin-polarised) to 17 s (384 k-points, spin-polarised, light settings) on 4 vCPUs (AMD EPYC), summing to 44 s.", "r²SCAN single point, 11 runs (spin-polarised): from 8 s (18 atoms, 192 k-points, light settings) to 31 s (18 atoms, 540 k-points) on 16 vCPUs (AMD EPYC), summing to 2.8 min.", "r²SCAN relaxation, 5 runs (spin-polarised): from 12 s (9 atoms, 320 k-points, 5 steps) to 24 s (18 atoms, 160 k-points, 6 steps) on 16 vCPUs (AMD EPYC), summing to 97 s.", "r²SCAN single point, 3 runs (9 atoms, 375 k-points, spin-polarised, light settings): 33 to 35 s each on 4 vCPUs (AMD EPYC), summing to 1.7 min.", "r²SCAN single point with band energies (9 atoms, 1,080 k-points, bands at 229 k-points, spin-polarised): 26 s on 16 vCPUs (AMD EPYC).", "r²SCAN single point with density of states (9 atoms, 192 k-points, 1,536-point k-mesh for the density of states, spin-polarised): 12 s on 16 vCPUs (AMD EPYC).", "r²SCAN+SOC single point with density of states (9 atoms, 192 k-points, 1,536-point k-mesh for the density of states): 2.0 min on 16 vCPUs (AMD EPYC).", "Together these used 2.1 vCPU-hours."]}}